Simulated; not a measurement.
{"step": "Ga–H → H in one of that atom's back bonds", "site": "a dangling bond on Ga, backed by two As and one O", "place": "0.5 Å into the In₀.₅Ga₀.₅As from interface 1, the upper cation-terminated (001) face of In₀.₅Ga₀.₅As under Al₂O₃", "stack": "Al₂O₃ on cation-terminated In₀.₅Ga₀.₅As(001)", "series": ["H that leaves one passivated site, to end in a back bond (at H114, a dangling bond on Ga, backed by two As and one O) in a stack of Al₂O₃ on cation-terminated In₀.₅Ga₀.₅As(001), by the charge", "the step X–H → H in one of that atom's back bonds (X is the site's own atom), at the dangling bonds in a stack of Al₂O₃ on cation-terminated In₀.₅Ga₀.₅As(001)"], "model": "The clean cell has 262 atoms and is 11.8 × 11.7 Å in the plane. It repeats 19 Å of In₀.₅Ga₀.₅As and 13 Å of amorphous Al₂O₃, with no vacuum. The cell is a periodic stack of 19 Å of In₀.₅Ga₀.₅As(001), at its own r²SCAN lattice in the plane, and 13 Å of amorphous Al₂O₃, of about 3.2 g/cm³. The alloy is ordered, with In and Ga in alternate planes that are normal to the interface. The channel's two faces have 19 In–O, 14 Ga–O and 2 Ga–H bonds. The film has just enough oxygen to close every shell. The learned potentials NEP89 and PET-MAD melted the film and cooled it over about 140 ps, with restraints that kept the faces' chosen bonds, the layers and a small dipole, and kept it from crystallising. It was chosen from several such quenches for a clean gap and a weak field in the channel, in r²SCAN. r²SCAN made and undid 12 defects in it, to let it settle, and relaxed its atoms and its period. A real interface has many local structures, and this is only one model. The disorder of so small a cell leaves a built-in field of about 0.5 V/nm in the film, in HSE06, which shifts its levels with depth.", "method": "Plane-wave PAW DFT in our DFT code, with waves that fade out about a cutoff of 510 eV and end at 561, the one k-point (¼, ¼, ¼) and 0.01 eV of Gaussian smearing. A model of springs sketched routes for this step, with its possible partners and the sides from which they meet. A learned potential followed those, and proposed 2 routes. The meta-GGA r²SCAN took a single point at each one's top, and relaxed the ends of each, with all atoms free in a fixed lattice. It ran a climbing-image nudged elastic band of five inner images on 1 of them. The screened hybrid HSE06 then relaxed that route's ends and band again. The values in the double range-separated hybrid HISS are single points on HSE06's structures. The values in the GGA RPBE are single points on r²SCAN's structures. The periodic images of each stage's fitted dipole are removed by this study's own model of layered dielectrics. Every functional's start, top and end were solved with a search for lower electronic states. This is one step at one site of one model, and another mechanism can be lower. The energies have no vibrations, tunnelling or temperature.", "known_errors": "Against 10 measured activation energies of H₂'s reaction with dangling bonds and of the H's loss, with zero-point terms, HSE06 was 0.35 eV off on average (16% of their size). That missed our marks, but beat predicting no change between like cases. The others' mean misses were: HISS 0.36 eV (17%), r²SCAN 0.39 eV (18%). At the Si and Ge of a channel, its barriers counted from H₂ in the gas were on average 0.33 eV too low (21%), and its energies to free an H atom 0.48 eV too high (18%). Some of the measured barriers count from H₂ dissolved in the oxide, which could move that first error by 0.1 eV (6%) either way. Those are all in Si, SiGe, SiC or SiO₂, and no other material's, passivant's or step's energy was checked. In 162 cases drawn at random, a wider search from another seed found a top over 0.1 eV lower in r²SCAN for 11, by up to 1.05 eV (65% of its barrier). In 124 cases, VASP's r²SCAN barrier on the same structures differed by 0.01 eV on average (0.9%).", "notes": ["In HSE06 and r²SCAN H263 ends on As93 alone, and not midway in a bond."], "conventions": "The reaction energy is the end's less the start's. Each is this route's own local minimum, with the reactants or the products side by side, and their lowest form can lie well under it. Atoms keep their numbers in the clean stack, but for added ones and the site's own H, which follow those, and z runs across the layers. Each near atom is given in one periodic image, so a bond may cross the cell's edge. An IAO charge is an atom's charge in our DFT code's intrinsic atomic orbitals.", "bonds_in_HSE06": {"broken": ["As93–Ga102", "Ga102–H263"], "formed": ["As93–H263"]}, "barrier_eV": {"HSE06": 1.4, "HISS": 1.52, "r²SCAN": 1.33, "RPBE": 1.29}, "reverse_barrier_eV": {"HSE06": 0.1, "HISS": 0.14, "r²SCAN": 0.05, "RPBE": 0.05}, "reaction_energy_eV": {"HSE06": 1.3, "HISS": 1.38, "r²SCAN": 1.29, "RPBE": 1.24}, "agreement_of_the_functionals": {"spread_of_the_barrier": "0.23 eV, or 16% of HSE06's barrier", "all_give_the_reaction_energy_one_sign": true}, "paths": {"HSE06": {"distance_along_it_angstrom": [0.0, 0.5, 1.14, 1.66, 2.26, 2.6, 2.98], "uncorrected_energy_eV": [0.0, 0.07, 0.54, 1.06, 1.4, 1.34, 1.3], "lengths_angstrom": {"As93–Ga102": [2.59, 2.62, 2.95, 3.22, 3.31, 3.42, 3.54], "As93–H263": [3.3, 3.12, 2.7, 2.32, 1.8, 1.6, 1.55], "Ga102–H263": [1.56, 1.55, 1.52, 1.54, 1.72, 1.93, 2.05]}}, "r²SCAN": {"distance_along_it_angstrom": [0.0, 0.43, 0.92, 1.4, 1.86, 2.29, 2.86], "uncorrected_energy_eV": [0.0, 0.04, 0.32, 0.78, 1.18, 1.33, 1.29], "lengths_angstrom": {"As93–Ga102": [2.58, 2.61, 2.82, 3.11, 3.26, 3.32, 3.48], "As93–H263": [3.3, 3.18, 2.87, 2.54, 2.16, 1.79, 1.58], "Ga102–H263": [1.55, 1.55, 1.53, 1.52, 1.57, 1.72, 1.97]}}}, "hydrogen's_vibrations_in_r²SCAN": {"moving_atoms_with_all_others_held": ["H263"], "harmonic_modes_per_cm": {"start": [533, 615, 1938], "top": [298, 671, 1141], "end": [577, 680, 1567]}, "note": "The top's unstable mode needs atoms that are held here, so it isn't among these, and the top's zero-point term keeps a mode too many.", "zero_point_energy_to_add_eV": {"barrier": {"H": -0.06, "D": -0.043}, "reverse_barrier": {"H": -0.044, "D": -0.031}, "reaction_energy": {"H": -0.016, "D": -0.011}}}, "rates": {"about": "Estimates as (kT/h) exp(−barrier/kT), with any zero-point term above, and with no entropy or tunnelling. They are for atoms that already lie as at that end, so the supply of a reactant isn't in them. A barrier under 0.15 eV has none, nor has a path with no top between its ends, or an end that is held or that lies over a dip. The isotope ratio is from the harmonic partition functions of the modes above. An error of 0.1 eV is a factor of 18 at 125 °C, and of 6 at 400 °C.", "forward at 125 °C": {"log10_per_second": {"HSE06": -4.0, "HISS": -5.6, "r²SCAN": -3.2, "RPBE": -2.7}, "spread_in_decades": 2.9, "rate_over_that_with_D_for_every_moving_H": 1.5}, "forward at 400 °C": {"log10_per_second": {"HSE06": 3.1, "HISS": 2.2, "r²SCAN": 3.6, "RPBE": 3.9}, "spread_in_decades": 1.7, "rate_over_that_with_D_for_every_moving_H": 1.2}}, "electrons_in_HSE06": {"gap of In₀.₅Ga₀.₅As, eV": 0.52, "start": {"iao_charges": {"H263": -0.12, "Ga102": 0.43, "As93": -0.21}}, "top": {"iao_charges": {"H263": -0.02, "Ga102": 0.4, "As93": -0.17}, "localised orbitals over the valence edge of In₀.₅Ga₀.₅As": [{"eV": 0.05, "spin": "both", "filling": 1.0, "largest_shares": {"Ga102": 0.19, "As93": 0.17, "As94": 0.12, "H263": 0.11}}]}, "end": {"iao_charges": {"H263": 0.0, "Ga102": 0.32, "As93": -0.08}, "localised orbitals over the valence edge of In₀.₅Ga₀.₅As": [{"eV": -0.06, "spin": "both", "filling": 1.0, "largest_shares": {"Ga102": 0.27, "As94": 0.21, "H263": 0.06, "O108": 0.05}}]}}, "ends_in_HSE06": {"start": [{"atom": "H263", "bonds_angstrom": {"Ga102": 1.555}}, {"atom": "Ga102", "bonds_angstrom": {"H263": 1.555, "O108": 1.911, "As94": 2.46, "As93": 2.585}, "bond_angles_degrees": [103.0, 105.7, 106.0, 110.2, 112.8, 119.2]}, {"atom": "As93", "bonds_angstrom": {"Ga88": 2.519, "Ga102": 2.585, "In103": 2.592, "In85": 2.63}, "bond_angles_degrees": [95.8, 106.8, 108.9, 111.1, 115.6, 118.3]}], "end": [{"atom": "H263", "bonds_angstrom": {"As93": 1.549}}, {"atom": "Ga102", "bonds_angstrom": {"O108": 1.973, "As94": 2.645}, "bond_angles_degrees": [99.9]}, {"atom": "As93", "bonds_angstrom": {"H263": 1.549, "Ga88": 2.48, "In103": 2.584, "In85": 2.665}, "bond_angles_degrees": [97.0, 103.1, 106.5, 110.1, 118.2, 118.9]}]}, "near_atoms_in_HSE06_angstrom": {"start": {"H263": [1.17, -0.41, 1.26], "Ga102": [0.4, -1.3, 0.24], "As93": [-0.83, 0.43, -1.24], "O108": [-0.62, -2.63, 1.17], "In103": [-2.06, 2.33, 0.04], "As94": [1.9, -2.53, -1.27], "Ga88": [0.55, 1.95, -2.7], "O115": [-2.39, 1.71, 2.03], "In85": [-2.5, -0.92, -2.75], "O182": [0.13, -1.03, 3.74], "As96": [1.92, 3.32, -1.08], "Al241": [-0.43, -2.65, 2.99], "O106": [-1.09, 4.04, 0.63], "O167": [-2.17, -1.91, 3.14], "In99": [3.88, 2.07, 0.55], "In101": [-2.38, -3.73, 0.52], "O231": [3.02, -1.62, 3.07], "O111": [4.12, 0.5, 2.0], "As78": [1.89, 0.52, -4.22], "Al147": [1.86, -0.84, 4.19], "O256": [1.13, -3.64, 3.35], "O155": [2.52, 0.79, 4.47], "Al145": [4.55, -1.16, 2.31], "In97": [3.79, -3.62, 0.25], "Al202": [3.86, 1.39, 3.49], "As79": [-0.82, 3.47, -4.18]}, "top, those over 0.1 Å from the start": {"H263": [0.0, 0.0, 0.0], "Ga102": [0.59, -1.51, 0.57], "As93": [-0.9, 0.71, -1.38], "O108": [-0.59, -2.83, 1.26], "In103": [-2.17, 2.43, 0.03], "Ga88": [0.55, 2.11, -2.8], "Al241": [-0.46, -2.72, 3.06], "As79": [-0.83, 3.57, -4.27]}, "end, those over 0.1 Å from the start": {"H263": [-0.17, 0.14, -0.47], "Ga102": [0.59, -1.32, 0.75], "As93": [-1.05, 0.83, -1.54], "O108": [-0.6, -2.8, 1.28], "In103": [-2.24, 2.48, 0.05], "Ga88": [0.59, 2.16, -2.85], "Al241": [-0.46, -2.73, 3.07], "As79": [-0.84, 3.58, -4.29]}}, "run_times": ["r²SCAN relaxation in our DFT code (262 atoms): 176 s on 16 vCPUs (AMD EPYC).", "r²SCAN single point with a search for lower states in our DFT code, 4 runs (262 atoms): 114 to 367 s each on 32 vCPUs (AMD EPYC, Intel Xeon).", "sketches of the reaction's routes from a model of springs: 5 s on 2 vCPUs (AMD EPYC).", "searches for saddles and their ends with a learned potential, and not DFT (262 atoms): 13 s on one shared H100.", "r²SCAN single point in our DFT code, 2 runs (262 atoms): 134 to 176 s each on 16 vCPUs (Intel Xeon).", "r²SCAN relaxation of a reaction's end in our DFT code, 4 runs (262 atoms): 249 to 468 s each on 16 vCPUs (Intel Xeon, Intel Xeon 6975P-C).", "r²SCAN elastic band in our DFT code (262 atoms): 698 s on 32 vCPUs (AMD EPYC).", "HSE06 relaxation in our DFT code (262 atoms): 330 s on 32 vCPUs (AMD EPYC).", "HSE06 single point with a search for lower states in our DFT code (262 atoms): 55 s on one H200.", "HSE06 relaxation of a reaction's end in our DFT code, 2 runs (262 atoms): 195 to 244 s each on 32 vCPUs (AMD EPYC).", "HSE06 elastic band in our DFT code (262 atoms): 133 s on one H100.", "HSE06 single point with a search for lower states in our DFT code, 3 runs (262 atoms): 54 to 68 s each on one H100.", "HISS single point with a search for lower states in our DFT code, 4 runs (262 atoms): 69 to 74 s each on one H100.", "RPBE single point with a search for lower states in our DFT code, 4 runs (262 atoms): 88 to 274 s each on 32 vCPUs (AMD EPYC, Intel Xeon).", "r²SCAN displacements of hydrogen in our DFT code, 3 runs (262 atoms): 302 to 575 s each on 16 vCPUs (Intel Xeon)."]}